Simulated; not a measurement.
{"formula": "Sr4Ga(CN2)N3", "space_group": "P2_1/c", "property": "surface energy and band edges", "of": {"face": "(1 0 0)", "termination": "N, with C at 0.95 Å beneath it as cut"}, "method": {"name": "r²SCAN on a slab, with HSE06 for the band edges that are marked so", "program": "dft", "known_error": "In our tests on ten faces, ionisation energies were on average 0.4 eV off in HSE06 and 0.8 in r²SCAN, and up to 1.1 and 1.7 too low (MgO), and seven faces' affinities 0.3 and 0.4 eV off on average, and up to 0.9 and 1.2; the surface energy is untested."}, "notes": ["The cut isn't flat, but goes round some atoms.", "The cut breaks 21.7 Sr–N (2.63 to 2.86 Å) bonds per nm², for the two new faces together.", "The slab is bare and stoichiometric. A learned potential (PET-OMat) chose its cut and starting positions, from which r²SCAN relaxed it, with its middle held. A reconstruction may have been missed.", "The remaining notes are on the crystal's structure and ground state.", "The gap in r²SCAN is typically 20 to 30% too narrow, by our tests."], "caution": "Some of these results are doubtful; see the notes after them.", "structure": {"cell": {"a": 13.493, "b": 7.43, "c": 7.439, "beta": 97.99}, "sites": [["Sr", "4e", 0.0189, 0.2487, 0.4943], ["Sr", "4e", 0.1799, 0.5286, 0.7834], ["Sr", "4e", 0.3293, 0.1562, 0.6666], ["Sr", "4e", 0.3541, 0.6795, 0.5156], ["Ga", "4e", 0.1445, 0.5165, 0.2911], ["C", "4e", 0.4536, 0.0527, 0.2956], ["N", "4e", 0.0039, 0.5052, 0.2568], ["N", "4e", 0.2186, 0.6538, 0.1414], ["N", "4e", 0.2226, 0.1406, 0.9571], ["N", "4e", 0.3773, 0.0048, 0.3564], ["N", "4e", 0.4757, 0.6055, 0.2775]], "relaxed_in": "r²SCAN", "starting_structure": "a measured one from the Crystallography Open Database", "slab": {"atoms": 88, "thickness_A": 26.7, "surface_cell": {"a": 7.44, "b": 7.43, "gamma": 90.0}}}, "values": {"surface_energy_J_per_m2": 0.77, "ionisation_energy_eV": 5.09, "electron_affinity_eV": 3.17, "ionisation_energy_hse06_eV": 5.6, "electron_affinity_hse06_eV": 3.03, "gap_at_face_eV": 1.91, "tensile_surface_stress_averaged_over_directions_N_per_m": -0.4, "outer_atoms_move_out_from_slab_middle_A": {"N": -0.71}}, "ground_state": {"method": "r²SCAN", "program": "dft", "energy_above_hull_meV_per_atom": 0, "magnetic_order": "none"}, "notes_on_the_results": {"notes": ["The surface stress isn't converged with thickness: a thinner slab gives -0.7 N/m."]}, "run_times": {"this_property": ["The learned potential PET-OMat, first guess at the structure, which DFT may not use (44 atoms): 15 s on 4 vCPUs (AMD EPYC).", "The learned potential PET-OMat, screening and relaxations of candidate slabs, 5 runs: from 3.9 min (at most 128 atoms, 1 face) to 25 min (at most 200 atoms, 8 faces) on 16 vCPUs (AMD EPYC), summing to 52 min.", "r²SCAN relaxation in a fixed cell, 9 runs (cell with vacuum): from 29 s (44 atoms, 9 k-points, 6 steps) to 2.4 min (132 atoms, 6 k-points, 7 steps) on 16 vCPUs (AMD EPYC), summing to 14 min.", "r²SCAN single point, 17 runs: from 12 s (44 atoms, 24 k-points) to 2.6 min (132 atoms, 12 k-points, cell with vacuum) on 16 vCPUs (AMD EPYC), summing to 14 min.", "r²SCAN single point (44 atoms, 4 k-points, cell with vacuum): 34 s on 4 vCPUs (AMD EPYC).", "r²SCAN single point with band energies, 4 runs (cell with vacuum): from 92 s (88 atoms, 9 k-points, bands at 16 k-points) to 6.2 min (132 atoms, 12 k-points, bands at 17 k-points) on 16 vCPUs (AMD EPYC), summing to 15 min.", "r²SCAN single point with band energies, 2 runs (44 atoms, 12 k-points, bands at 1 k-point): 28 to 46 s each on 4 vCPUs (AMD EPYC).", "HSE06 single point with band energies (44 atoms, 12 k-points, bands at 1 k-point): 35 s on 32 vCPUs (AMD EPYC).", "HSE06 single point, 4 runs (cell with vacuum): from 53 s (44 atoms, 4 k-points) to 9.0 min (88 atoms, 6 k-points) on 16 vCPUs (AMD EPYC), summing to 17 min.", "Together these used 30 vCPU-hours.", "These runs were for 5 cuts of its faces together."]}}